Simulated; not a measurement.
{"material": "PdSn₄ with Ag on 2 of 4 Pd sites and Ga on 2 of 16 Sn sites", "family": "alloyed compounds of solder joints and wire bonds", "design": {"compound": "PdSn4", "pad_additive": "Ag", "pad_percent": 40, "solder_additive": "Ga", "solder_percent": 10}, "formula": "PdAgSn7Ga", "started_from": "a measured structure of the plain compound (Solid State Sciences 6, 147, 2004; Crystallography Open Database 1536196)", "space_group_of_that_start": "Ccce", "method": "r²SCAN, at 0 K, with the cell and atoms relaxed and without spin–orbit coupling", "check_against_measurements": {"summary": "For plain compounds the change of volume passed its check against diffraction, where differences between two missed by 1.6 percentage points (root mean square, 106 crystals), or 2.1 for those of Fe and Co (19). So did an additive's effect on it in alloys without Fe or Co, missing by 0.8 in 10 series. The heat was compared with calorimetry on 52 crystals, and on 11 additions, whose effects it missed by 3.7 kJ for each mole of atoms, against a bar of 2.5, and the energy above rivals is unchecked.", "properties": {"change of volume": {"bar": "missed, with an error in an additive's effect of 1.01 percentage points in alloys with Fe or Co, the only ones that missed, against a bar of 1 and 1.7 for predicting no change", "least_change_taken_as_resolved": "2.2 percentage points"}, "heat of reaction": {"bar": "missed, with an error in a change of 11 kJ for each mole of atoms, against a bar of 8 and 27 for predicting no change", "least_change_taken_as_resolved": "11.1 kJ/mol of atoms"}}}, "warnings": "The compound is in the lowest of the ordered structures that were tried, which isn't always the one that is known, and it may form only when hot or under pressure. Most measured compounds of Cu, Ni, Fe and Co give out more heat than is calculated, so a positive heat needn't mean that one doesn't form. The rivals are the elements and a list of binary compounds, calculated in the same way, with no solid solutions or ternary compounds. Phonons aren't tested.", "volume_change_on_forming_from_the_solid_elements_percent": -1.66, "heat_of_formation_kJ_per_mole_of_atoms": -8.48, "energy_above_its_rivals_kJ_per_mole_of_atoms": 4.5, "rivals_lowest_mixture_by_shares_of_the_atoms": {"Sn": 0.667, "Ag3Sn": 0.133, "PdGa": 0.2}, "largest_move_of_an_atom_on_relaxing_angstrom": 0.32, "largest_strain_of_the_cells_shape_percent": 0.8, "passes_the_test_of_stability": true, "test_of_stability": "On relaxing, no atom moves by over 0.6 Å and the cell's shape strains by at most 12%. The crystal also lies at most 5 kJ for each mole of atoms above its rivals, or, if the compound without additives already lies above its own rivals, at most 5 kJ more than that.", "volume_cubic_angstrom_per_atom": 24.028, "density_g_per_cm3": 7.706, "structure_before_relaxing": {"cell_angstrom": [[6.6091, 0.0, 0.0], [3.1802, 8.5598, 0.0], [3.1802, -1.1011, 8.4887]], "symbols": ["Ag", "Ag", "Sn", "Sn", "Sn", "Sn", "Sn", "Sn", "Sn", "Sn", "Pd", "Pd", "Sn", "Sn", "Ga", "Ga", "Sn", "Sn", "Sn", "Sn"], "fractional_positions": [[-0.0, 0.0, 0.25], [-0.0, -0.0, 0.75], [0.7466, 0.3128, 0.2327], [0.2534, 0.1872, 0.2673], [0.2534, 0.0173, 0.9372], [0.7466, 0.9827, 0.0628], [0.2534, 0.356, 0.9361], [0.7466, 0.644, 0.0639], [0.7466, 0.3139, 0.894], [0.2534, 0.1861, 0.606], [-0.0, 0.5, 0.75], [-0.0, 0.5, 0.25], [0.7466, 0.8128, 0.7327], [0.2534, 0.6872, 0.7673], [0.2534, 0.5173, 0.4372], [0.7466, 0.4827, 0.5628], [0.2534, 0.856, 0.4361], [0.7466, 0.144, 0.5639], [0.7466, 0.8139, 0.394], [0.2534, 0.6861, 0.106]]}, "structure_after_relaxing": {"cell_angstrom": [[6.6183, 0.0298, 0.0283], [3.2235, 8.5793, 0.0347], [3.2159, -1.0657, 8.4888]], "symbols": ["Ag", "Ag", "Sn", "Sn", "Sn", "Sn", "Sn", "Sn", "Sn", "Sn", "Pd", "Pd", "Sn", "Sn", "Ga", "Ga", "Sn", "Sn", "Sn", "Sn"], "fractional_positions": [[-0.00662, 0.00391, 0.25169], [0.00662, -0.00391, 0.74831], [0.70261, 0.3421, 0.25497], [0.24004, 0.19882, 0.2793], [0.27204, 0.00994, 0.9307], [0.72796, 0.99006, 0.0693], [0.2511, 0.35391, 0.94114], [0.7489, 0.64609, 0.05886], [0.73989, 0.32519, 0.89815], [0.26975, 0.19336, 0.60426], [0.00868, 0.49754, 0.74649], [-0.00868, 0.50246, 0.25351], [0.75996, 0.80118, 0.7207], [0.29739, 0.6579, 0.74503], [0.21792, 0.51326, 0.4417], [0.78208, 0.48674, 0.5583], [0.24409, 0.8239, 0.43672], [0.75591, 0.1761, 0.56328], [0.73025, 0.80664, 0.39574], [0.26011, 0.67481, 0.10185]]}, "additives_sites": "One ordered arrangement, the lowest that the learned potential PET-MAD found on relaxing candidates. It also gave the starting volume.", "run_times": ["search of arrangements with the learned potential PET-MAD (20 atoms): 57 s on 16 vCPUs (Intel Xeon).", "r²SCAN relaxation of the cell, 2 runs (20 atoms): 1,089 to 1,193 s each on 16 vCPUs (Intel Xeon).", "r²SCAN bands in the DFT code (20 atoms): 235 s on 16 vCPUs (Intel Xeon)."]}